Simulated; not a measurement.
{"formula": "FeTa2S4", "space_group": "P-3m1", "property": "Bader charges", "method": {"name": "r²SCAN+rVV10, with Bader's analysis of the density", "program": "our DFT code", "known_error": "In our tests on over 100 crystals, our DFT code's and VASP's mean charges of an element differed by 0.01 e in the median, and by about 0.3 e at most, in perchlorates, where our DFT code's match a calculation with all the electrons."}, "notes": ["Sites are numbered by element in the order of the structure's list, and are given only where an element's atoms differ by 0.05 e or more.", "A Bader charge is not an oxidation state: in a salt it's usually smaller, and in an alloy it also counts how the atoms share the space.", "Our own script averages the atoms' charges, and gives any maximum of the density on a bond between two like atoms of a non-metal or metalloid to those atoms.", "Electrons between the atoms, as in an electride, count as an atom's unless the density has a maximum there.", "The values leave out spin–orbit coupling.", "The remaining notes are on the crystal's structure and ground state.", "Without a U, r²SCAN+rVV10 can turn an insulating sulfide or selenide with moments into a metal, as r²SCAN did GaV₄S₈ in our tests, though most such metals had no gap in HSE06 either.", "r²SCAN+rVV10 can give a metal moments that are too large, or that the real one lacks, and can choose the wrong order.", "r²SCAN puts the magnetic metals Cr, Fe and Co too low in energy beside many of their compounds, so this crystal's energy above the hull may be too high."], "values": {"mean_charges_e": {"Fe": 0.96, "Ta": 1.65, "S": -1.07}, "charges_of_unlike_sites_e": {"S1": -1.23, "S2": -0.9}, "mean_basin_volumes_Å3": {"Fe": 10.3, "Ta": 13.1, "S": 20.2}}, "structure": {"cell": {"a": 3.317, "c": 12.305}, "sites": [["Fe", "1a", 0, 0, 0], ["Ta", "2c", 0, 0, 0.2551], ["S", "2d", "1/3", "2/3", 0.1241], ["S", "2d", "1/3", "2/3", 0.38]], "relaxed_in": "r²SCAN+rVV10", "starting_structure": "a calculated one from the Alexandria database"}, "ground_state": {"method": "r²SCAN+rVV10", "program": "our DFT code", "energy_above_hull_meV_per_atom": 87, "magnetic_order": "antiferromagnetic"}, "run_times": {"this_property": ["Our DFT code, r²SCAN+rVV10 single point with Bader charges (14 atoms, 450 k-points, spin-polarised): 23 s on 16 vCPUs (AMD EPYC)."]}}